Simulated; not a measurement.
{"formula": "YbVO4", "space_group": "I4_1/amd", "property": "relaxed structure and ground state", "method": {"name": "AM05", "program": "VASP 6.6.1", "in_general": "The crystal is relaxed with density functional theory in VASP, a plane-wave PAW code, using AM05, a GGA functional, with spin. DFT starts from a learned potential's guess (PET-MAD or PET-OMat) where that lies near the starting structure, and from the starting structure too where the guess goes far. A few collinear magnetic orders are tried wherever a moment survives, and the relaxation keeps the starting symmetry unless such an order lowers it. All this is at 0 K, for perfectly ordered crystals, without zero-point energy, spin–orbit coupling, a Hubbard U or long-range dispersion forces. VASP gives the energies, forces and stresses, and our own optimiser moves the atoms and the cell, with the stress corrected for the finite cutoff.", "caveats": ["The ground state's runs didn't search the filling of the open d or f shell, so a state of lower energy, perhaps with a gap, may have been missed."]}, "notes": ["Yb's 4f electrons are in the valence. Functionals often place such levels poorly, and we haven't tested AM05 on them."], "structure": {"origin_choice": 2, "cell": {"a": 7.072, "c": 6.212}, "sites": [["Yb", "4a", 0, 0.75, 0.125], ["V", "4b", 0, 0.25, 0.375], ["O", "16h", 0, 0.0637, 0.2005]], "relaxed_in": "AM05", "starting_structure": "a calculated one from the Materials Project", "before_relaxation": {"space_group": "I4_1/amd", "origin_choice": 2, "cell": {"a": 7.285, "c": 6.414}, "sites": [["Yb", "4a", 0, 0.75, 0.125], ["V", "4b", 0, 0.25, 0.375], ["O", "16h", 0, 0.0632, 0.2066]]}}, "values": {"volume_Å3_per_atom": 12.95, "density_g_per_cm3": 6.16, "band_gap_eV": 0.0, "magnetic_order": "ferromagnetic", "net_spin_moment_μB_per_formula_unit": 1.0, "largest_atomic_spin_moment_μB": 0.81}, "notes_on_the_results": {"notes": ["Relaxed YbVO₄: space group I4_1/amd, 12 atoms in the primitive cell, 12.95 Å³ per atom, 6.16 g/cm³", "Neighbours: Yb has 8 O (4 at 2.27 and 4 at 2.41 Å) [distorted YbO₈ triangular dodecahedron]. V has 4 O at 1.71 Å [VO₄ tetrahedron, angles 101 to 114°]. O has 1 V at 1.71 Å and 2 Yb at 2.27 and 2.41 Å. The shortest Yb–V distance is 3.11 Å, Yb–Yb 3.86 Å and V–V 3.86 Å.", "Elemental O couldn't be calculated in AM05, so there is no formation energy.", "Magnetism: ferromagnetic, with a net moment of 1.00 μB per formula unit (μ₀M = 0.150 T). The moments within atomic spheres, whose radii are about 0.4 of each atom's shortest bond and so grow with it, are Yb 0.81, O 0.04 μB.", "This is the lowest state found from 14 collinear starts. On the structure relaxed from parallel spins, rougher runs with fewer k-points give the states these energies in meV per Yb, by the share of Yb–Yb pairs that are opposed: parallel, 0; 1/4 at 3.86 Å, 1/4 at 5.85 Å and half at 7.07 Å, +17.0; 1/4 at 3.86 Å, 3/4 at 5.85 Å and half at 7.07 Å, +21; half at 3.86 Å, half at 5.85 Å and none at 7.07 Å, +30; all at 3.86 Å, all at 5.85 Å and none at 7.07 Å, +41. With each relaxed and with the full k-points, the best other state of short period lies 18.2 meV per Yb higher. An order that turns over less often, as with two layers up and two down, or unevenly, as with one spin in four, lies closer to parallel spins, at +12.9 meV per Yb with the full k-points, but isn't counted as the best other state. The list leaves out further states, from +35 up.", "Band gap (AM05): none, so it is a metal. The density of states at the Fermi level, averaged over about 0.1 eV, is 2.15 per eV per atom. Its spin polarisation is 100%, in favour of the minority spin. It is a half-metal: the majority spin has a gap of 3.03 eV, with the Fermi level 0.42 eV above the gap's lower edge."]}, "run_times": {"this_calculation": ["VASP, AM05 single point, 15 runs (12 atoms): from 74 s (5×5×5 k-mesh, light settings) to 6.3 min (4×4×4 k-mesh, spin-polarised, light settings) on 16 vCPUs, summing to 47 min.", "VASP, AM05 single point, 7 runs (spin-polarised): from 6.5 min (24 atoms, 64 k-points, light settings) to 5.0 h (48 atoms, 32 k-points, light settings) on 32 vCPUs, summing to 12 h.", "The learned potential PET-OMat, finite-difference Hessian to precondition DFT's relaxation, 5 runs: from 9 s (12 atoms) to 17 s (48 atoms) on 4 vCPUs, summing to 65 s.", "VASP, AM05 relaxation, 3 runs (12 atoms, spin-polarised): from 12 min (5×5×5 k-mesh, 4 steps) to 19 min (288 k-points, 3 steps) on 16 vCPUs, summing to 45 min.", "VASP, AM05 relaxation, 2 runs (spin-polarised): 2.2 h (24 atoms, 192 k-points, 5 steps) and 7.2 h (48 atoms, 96 k-points, 7 steps) on 32 vCPUs (Intel Xeon).", "VASP, AM05 single point with band energies (12 atoms, 384 k-points, bands at 139 k-points, spin-polarised): 12 min on 16 vCPUs (AMD EPYC).", "Together these used 697 vCPU-hours."]}}